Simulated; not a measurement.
{"formula": "AgZn5Al6", "space_group": "Cmmm", "property": "Bader charges", "method": {"name": "r²SCAN, with Bader's analysis of the density", "program": "our DFT code", "known_error": "In our tests on over 100 crystals, our DFT code's and VASP's mean charges of an element differed by 0.01 e in the median, and by about 0.3 e at most, in perchlorates, where our DFT code's match a calculation with all the electrons."}, "notes": ["Sites are numbered by element in the order of the structure's list, and are given only where an element's atoms differ by 0.05 e or more.", "A Bader charge is not an oxidation state: in a salt it's usually smaller, and in an alloy it also counts how the atoms share the space.", "Our own script averages the atoms' charges, and gives any maximum of the density on a bond between two like atoms of a non-metal or metalloid to those atoms.", "Electrons between the atoms, as in an electride, count as an atom's unless the density has a maximum there."], "values": {"mean_charges_e": {"Ag": -0.96, "Zn": -0.4, "Al": 0.5}, "charges_of_unlike_sites_e": {"Zn1": -0.42, "Zn2": -0.37, "Zn3": -0.42}, "mean_basin_volumes_Å3": {"Ag": 20.8, "Zn": 16.5, "Al": 13.9}}, "structure": {"cell": {"a": 3.98, "b": 11.969, "c": 7.845}, "sites": [["Ag", "2a", 0, 0, 0], ["Zn", "2d", 0, 0, 0.5], ["Zn", "4i", 0, 0.3313, 0], ["Zn", "4j", 0, 0.3338, 0.5], ["Al", "4l", 0, 0.5, 0.2538], ["Al", "8n", 0, 0.1677, 0.2501]], "relaxed_in": "r²SCAN", "starting_structure": "a calculated one from the Alexandria database"}, "ground_state": {"method": "r²SCAN", "program": "our DFT code", "energy_above_hull_meV_per_atom": 63, "magnetic_order": "none"}, "notes_on_the_results": {"notes": ["The remaining notes are on the crystal's structure and ground state.", "The crystal's relaxation began in space group C2/m with 12 atoms in the primitive cell, and ended within 0.03 Å of the higher symmetry of space group Cmmm."]}, "run_times": {"this_property": ["Our DFT code, r²SCAN single point with Bader charges (12 atoms, 540 k-points): 12 s on 16 vCPUs (AMD EPYC)."]}}